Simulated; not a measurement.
{"formula": "Bi3NbO7", "space_group": "C222_1", "property": "second-order optical susceptibility", "method": {"name": "r²SCAN perturbation theory to third order, for the electrons at low frequency with the ions held", "program": "The DFT code, with our own scripts for the figures over directions", "known_error": "In our tests on 17 crystals with gaps over 1.5 eV in r²SCAN, a main entry was typically 15% from the one measured with infrared light and at worst 3 times it, in NaNO₂, and small entries were far rougher."}, "notes": ["The response has local fields but no excitons, and keeps r²SCAN's own gap, which is about 2.3 eV on its k-mesh, though a mesh can miss the band edges.", "d is half of χ⁽²⁾, in Voigt's notation with x, y and z along a, b and c. Symmetry, and Kleinman's at low frequency, gives the entries that aren't listed, and all change sign in the inverted crystal.", "A powder's d is Kurtz and Perry's root mean square over orientations, which ignores phase matching. The largest d is a size, without its sign.", "Miller's ratio is the powder's d over the cube of the mean linear susceptibility.", "The tests that give the known error had no compound of Bi.", "The values leave out spin–orbit coupling.", "The remaining notes are on the crystal's structure and ground state.", "With spin–orbit coupling a gap in r²SCAN is usually too narrow, so it needn't be nearer the real one than the gap without."], "caution": "Some of these results are doubtful; see the notes after them.", "values": {"powder_d_pm_per_V": 0.21, "largest_d_with_pump_and_harmonic_polarised_alike_pm_per_V": 0.28, "light_polarised_for_that_d": "at θ = 55° from z and φ = 45° from x", "d_pm_per_V": {"d14": -0.25}, "refractive_indices_for_light_polarised": {"along a": 2.49, "along b": 2.549, "along c": 2.512}, "miller_ratio_pm_per_V": 0.001}, "structure": {"cell": {"a": 7.881, "b": 10.914, "c": 7.612}, "sites": [["Bi", "4a", 0.049, 0, 0], ["Bi", "8c", 0.2381, 0.2564, 0.7586], ["Nb", "4a", 0.5067, 0, 0], ["O", "4b", 0, 0.1354, 0.25], ["O", "4b", 0, 0.5543, 0.25], ["O", "4b", 0, 0.8622, 0.25], ["O", "8c", 0.1601, 0.3701, 0.0537], ["O", "8c", 0.2039, 0.3849, 0.4616]], "relaxed_in": "r²SCAN", "starting_structure": "a calculated one from the Alexandria database"}, "ground_state": {"method": "r²SCAN", "program": "dft", "energy_above_hull_meV_per_atom": 17, "magnetic_order": "none"}, "notes_on_the_results": {"notes": ["A vibration at Γ is imaginary, at 148i cm⁻¹, so in r²SCAN the crystal would distort, unless zero-point motion or heat holds it. The values are for the structure as it stands.", "The remaining notes are on the crystal's structure and ground state.", "The crystal lies 17 meV per atom above another structure of this formula, one built by analogy with a form of Sm₃NbO₇, in space group P-1.", "Without spin–orbit coupling, a wide gap in r²SCAN of an oxide of Bi is typically within about 10% of the measured edge of absorption."]}, "run_times": {"this_property": ["r²SCAN DFPT Raman tensors and χ⁽²⁾ with their ground state (22 atoms, 48 k-points, further k-points of its own for the field's response): 3.6 min on 16 vCPUs (AMD EPYC)."]}}